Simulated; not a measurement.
{"formula": "Y2PdSi", "space_group": "Amm2", "property": "orbital make-up of the electronic states", "method": {"name": "r²SCAN, with Löwdin's projections of the states", "program": "our DFT code", "known_error": "In our tests on 61 crystals, our DFT code and VASP agreed within 0.05 eV on a centre and 1 point on a share nine times in ten, but another choice of orbitals often changes a share by 10 to 60% of itself, and typically moves a centre by 0.1 eV, or by 0.3 for an early metal's d and 0.7 for a metal's p."}, "notes": ["Our DFT code projects the states on free atoms' orbitals, made orthogonal by Löwdin's method, and our own script averages over energy, so counts and shares are approximate.", "A shell's centre is the mean energy of the middle 80% of its filled states, over all its element's atoms, and its marks are the means around their 10% and 90% points. Its count includes its share of the bonds, so a formally empty shell has one too.", "Energies are from the Fermi level, and states are counted down to −12 eV, or −17 for Y 4d and Si 3p. A shell may have gaps between its marks, so its centre is a mean and needn't be a level. Weight in a distant band can pull a mark far out, and the centre too.", "Densities of states are of both spins, and are converged to about 5%, except beside narrow peaks and in dips. Those at the Fermi level are averaged over about 0.1 eV, so beside a steep edge they take in its tail.", "The rest of the states lies in shells that aren't named, such as most elements' outer s, or in no orbital, as between the atoms. Most metals' empty p shells aren't projected on, so their neighbours' counts and shares take in part of that weight.", "The d shell of Y is wide enough to take in part of the neighbours' states, so its weight in the filled states and at the Fermi level can be too high."], "structure": {"cell": {"a": 4.228, "b": 3.949, "c": 10.797}, "sites": [["Y", "2a", 0, 0, 0], ["Y", "2b", 0.5, 0, 0.2784], ["Pd", "2a", 0, 0, 0.7128], ["Si", "2b", 0.5, 0, 0.5612]], "relaxed_in": "r²SCAN", "starting_structure": "a calculated one from the Open Quantum Materials Database"}, "values": {"filled_shells": {"Y 4d": {"electrons_per_atom": 1.9, "centre_eV": -2.0, "lower_mark_eV": -5.3, "upper_mark_eV": -0.3}, "Pd 4d": {"electrons_per_atom": 9.2, "centre_eV": -3.46, "lower_mark_eV": -4.1, "upper_mark_eV": -2.3}, "Si 3p": {"electrons_per_atom": 3.2, "centre_eV": -2.12, "lower_mark_eV": -4.2, "upper_mark_eV": -0.4}}, "states_at_the_fermi_level_per_eV_per_atom": 0.45, "mean_states_per_eV_per_atom_in_ranges_from_the_fermi_level": {"−1.5 to 0 eV": 0.72, "−0.3 to 0 eV": 0.61, "0 to 0.3 eV": 0.44, "0 to 1.5 eV": 0.67}, "shares_at_the_fermi_level_percent": {"Y 4d": 51, "Si 3p": 23, "Pd 4d": 6, "the rest": 20}, "states_at_the_fermi_level_per_eV_per_atom_of_its_element": {"Y 4d": 0.46, "Pd 4d": 0.11, "Si 3p": 0.41}}, "ground_state": {"method": "r²SCAN", "program": "our DFT code", "energy_above_hull_meV_per_atom": 13, "magnetic_order": "none"}, "notes_on_the_results": {"notes": ["Within 1.5 eV of the Fermi level the density of states, per eV and atom and averaged over about 0.1 eV, is highest (1.04) at +0.85 eV. Within 1.5 eV of the Fermi level it is lowest (0.41) at +0.40 eV."]}, "run_times": {"this_property": ["Our DFT code, r²SCAN single point with density of states (4 atoms, 900 k-points, 5,184-point k-mesh for the density of states): 21 s on 16 vCPUs (AMD EPYC)."]}}